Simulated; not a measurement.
{"formula": "CsC3ON3", "space_group": "P2_1/c", "property": "Bader charges", "method": {"name": "r²SCAN, with Bader's analysis of the density", "program": "our DFT code", "known_error": "In our tests on over 100 crystals, our DFT code's and VASP's mean charges of an element differed by 0.01 e in the median, and by about 0.3 e at most, in perchlorates, where our DFT code's match a calculation with all the electrons."}, "notes": ["Sites are numbered by element in the order of the structure's list, and are given only where an element's atoms differ by 0.05 e or more.", "A Bader charge is not an oxidation state: in a salt it's usually smaller, and in an alloy it also counts how the atoms share the space.", "Our own script averages the atoms' charges, and gives any maximum of the density on a bond between two like atoms of a non-metal or metalloid to those atoms.", "The remaining notes are on the crystal's structure and ground state.", "The gap in r²SCAN is typically 20 to 30% too narrow, by our tests."], "structure": {"cell": {"a": 7.933, "b": 12.734, "c": 5.672, "beta": 94.73}, "sites": [["Cs", "4e", 0.21, 0.1092, 0.3691], ["C", "4e", 0.1449, 0.6457, 0.5937], ["C", "4e", 0.285, 0.6312, 0.461], ["C", "4e", 0.4505, 0.6527, 0.5579], ["O", "4e", 0.3777, 0.5845, 0.1157], ["N", "4e", 0.0259, 0.6557, 0.6978], ["N", "4e", 0.2531, 0.5952, 0.236], ["N", "4e", 0.4087, 0.1668, 0.8781]], "relaxed_in": "r²SCAN", "starting_structure": "a measured one from the Crystallography Open Database"}, "values": {"mean_charges_e": {"Cs": 0.91, "C": 0.86, "O": -0.59, "N": -0.96}, "charges_of_unlike_sites_e": {"C1": 0.93, "C2": 0.67, "C3": 0.97, "N1": -1.32, "N2": -0.25, "N3": -1.32}, "mean_basin_volumes_Å3": {"Cs": 37.2, "C": 9.9, "O": 16.9, "N": 19.7}}, "ground_state": {"method": "r²SCAN", "program": "our DFT code", "energy_above_hull_meV_per_atom": 528, "magnetic_order": "none"}, "run_times": {"this_property": ["Our DFT code, r²SCAN single point with Bader charges (32 atoms, 84 k-points): 19 s on 16 vCPUs (AMD EPYC)."]}}